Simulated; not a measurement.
{"series": "recombinative desorption, as the site changes (reaction: H* + H* → H₂(g); crystal: Si; face: (001)-2×1; cover of the other sites: H; a guest atom: with one C atom just under the site)", "what_changes": "the site", "about": "These values are gathered from the members' own records, and the series may have further members that aren't given here. A pair of members is compared in the methods that have both. The methods disagree on it if two put it in opposite orders, each by more than any stated margin, and it's otherwise too close to tell if one is within that margin. Signs are counted likewise. A percentage is null where the mean size is within the margin. Agreement between methods doesn't show that they're right.", "quantities": [{"quantity": "the barrier from the lowest earlier minimum on the surface to the saddle, in eV", "methods_and_checks": ["Plane-wave PAW DFT on slabs in the DFT code, with no zero-point terms. A learned potential proposed the structures, r²SCAN+rVV10 converged them, and any other method is a single point on those. This sort of step missed our check against measurements. Against 6 measured barriers to the desorption of H₂ from Si, Ge and diamond, and of HCl and HBr from Ge, with zero-point terms added and the lowest of our mechanisms for each, r²SCAN+rVV10 was off by 0.33 eV on average (15% of their mean size), and too high in 4. On the same structures the error was 0.34 eV (15%) in HSE06-D3(BJ), 0.43 eV (19%) in rev-vdW-DF2, 0.49 eV (21%) in RPBE. Of 8 differences over 0.3 eV between those cases, r²SCAN+rVV10 had the right sign in 8, and was off by 0.63 eV (39%) on average. Most of the references rest on desorption peaks with an assumed prefactor, and are uncertain by about 15%. The largest misses, on diamond, are each for one mechanism. RPBE has no dispersion term, so can put a state that dispersion binds, as it does a large adsorbed molecule, far too high. The methods' agreement is therefore also counted without it. A value “on a cluster” is a hybrid's on the slab, corrected to the named method on a cluster that is cut from it, and so isn't independent of that hybrid's."], "members": [{"member": "at neighbouring atoms of two dimers in one row (Si–H and Si–H)", "r²SCAN+rVV10": 2.71, "CCSD(T) on a cluster": 3.1, "HSE06-D3(BJ)": 2.73, "rev-vdW-DF2": 2.47, "RPBE": 2.51, "ωB97M-V": 3.29}, {"member": "at the two atoms of one dimer (Si–H and Si–H)", "r²SCAN+rVV10": 2.66, "CCSD(T) on a cluster": 2.86, "HSE06-D3(BJ)": 2.62, "rev-vdW-DF2": 2.49, "RPBE": 2.5, "ωB97M-V on a cluster": 2.84}], "agreement": {"margin": 0.03, "all methods but CCSD(T) on a cluster and RPBE and ωB97M-V on a cluster": {"on_each_member's_sign": {"agree": 2, "disagree": 0}, "on_each_pair's_order": {"agree": 0, "disagree": 0, "too_close_to_tell": 1}}, "all methods": {"on_each_member's_sign": {"agree": 2, "disagree": 0}, "on_each_pair's_order": {"agree": 0, "disagree": 0, "too_close_to_tell": 1}}, "HSE06-D3(BJ) against r²SCAN+rVV10": {"on_each_member's_sign": {"agree": 2, "disagree": 0}, "on_each_pair's_order": {"agree": 1, "disagree": 0}, "mean_difference": -0.01, "mean_absolute_difference_as_percent_of_the_mean_size": 1.1, "mean_absolute_difference_in_changes_between_members_as_percent_of_their_mean_size": 120.0}, "rev-vdW-DF2 against r²SCAN+rVV10": {"on_each_member's_sign": {"agree": 2, "disagree": 0}, "on_each_pair's_order": {"agree": 0, "disagree": 0, "too_close_to_tell": 1}, "mean_difference": -0.205, "mean_absolute_difference_as_percent_of_the_mean_size": 7.6, "mean_absolute_difference_in_changes_between_members_as_percent_of_their_mean_size": 140.0}, "CCSD(T) on a cluster against r²SCAN+rVV10": {"on_each_member's_sign": {"agree": 2, "disagree": 0}, "on_each_pair's_order": {"agree": 1, "disagree": 0}, "mean_difference": 0.295, "mean_absolute_difference_as_percent_of_the_mean_size": 11.0, "mean_absolute_difference_in_changes_between_members_as_percent_of_their_mean_size": 380.0}, "RPBE against r²SCAN+rVV10": {"on_each_member's_sign": {"agree": 2, "disagree": 0}, "on_each_pair's_order": {"agree": 0, "disagree": 0, "too_close_to_tell": 1}, "mean_difference": -0.18, "mean_absolute_difference_as_percent_of_the_mean_size": 6.7, "mean_absolute_difference_in_changes_between_members_as_percent_of_their_mean_size": 80.0}}}, {"quantity": "the largest rise on the whole way from the reactants to the products, any desorption included, in eV", "methods_and_checks": ["Plane-wave PAW DFT on slabs in the DFT code, with no zero-point terms. A learned potential proposed the structures, r²SCAN+rVV10 converged them, and any other method is a single point on those. This sort of step missed our check against measurements. Against 6 measured barriers to the desorption of H₂ from Si, Ge and diamond, and of HCl and HBr from Ge, with zero-point terms added and the lowest of our mechanisms for each, r²SCAN+rVV10 was off by 0.33 eV on average (15% of their mean size), and too high in 4. On the same structures the error was 0.34 eV (15%) in HSE06-D3(BJ), 0.43 eV (19%) in rev-vdW-DF2, 0.49 eV (21%) in RPBE. Of 8 differences over 0.3 eV between those cases, r²SCAN+rVV10 had the right sign in 8, and was off by 0.63 eV (39%) on average. Most of the references rest on desorption peaks with an assumed prefactor, and are uncertain by about 15%. The largest misses, on diamond, are each for one mechanism. RPBE has no dispersion term, so can put a state that dispersion binds, as it does a large adsorbed molecule, far too high. The methods' agreement is therefore also counted without it. A value “on a cluster” is a hybrid's on the slab, corrected to the named method on a cluster that is cut from it, and so isn't independent of that hybrid's."], "members": [{"member": "at neighbouring atoms of two dimers in one row (Si–H and Si–H)", "r²SCAN+rVV10": 2.71, "CCSD(T) on a cluster": 3.1, "HSE06-D3(BJ)": 2.73, "rev-vdW-DF2": 2.47, "RPBE": 2.51, "ωB97M-V": 3.29}, {"member": "at the two atoms of one dimer (Si–H and Si–H)", "r²SCAN+rVV10": 2.66, "CCSD(T) on a cluster": 2.86, "HSE06-D3(BJ)": 2.62, "rev-vdW-DF2": 2.49, "RPBE": 2.5, "ωB97M-V on a cluster": 2.84}], "agreement": {"margin": 0.03, "all methods but CCSD(T) on a cluster and RPBE and ωB97M-V on a cluster": {"on_each_member's_sign": {"agree": 2, "disagree": 0}, "on_each_pair's_order": {"agree": 0, "disagree": 0, "too_close_to_tell": 1}}, "all methods": {"on_each_member's_sign": {"agree": 2, "disagree": 0}, "on_each_pair's_order": {"agree": 0, "disagree": 0, "too_close_to_tell": 1}}, "HSE06-D3(BJ) against r²SCAN+rVV10": {"on_each_member's_sign": {"agree": 2, "disagree": 0}, "on_each_pair's_order": {"agree": 1, "disagree": 0}, "mean_difference": -0.01, "mean_absolute_difference_as_percent_of_the_mean_size": 1.1, "mean_absolute_difference_in_changes_between_members_as_percent_of_their_mean_size": 120.0}, "rev-vdW-DF2 against r²SCAN+rVV10": {"on_each_member's_sign": {"agree": 2, "disagree": 0}, "on_each_pair's_order": {"agree": 0, "disagree": 0, "too_close_to_tell": 1}, "mean_difference": -0.205, "mean_absolute_difference_as_percent_of_the_mean_size": 7.6, "mean_absolute_difference_in_changes_between_members_as_percent_of_their_mean_size": 140.0}, "CCSD(T) on a cluster against r²SCAN+rVV10": {"on_each_member's_sign": {"agree": 2, "disagree": 0}, "on_each_pair's_order": {"agree": 1, "disagree": 0}, "mean_difference": 0.295, "mean_absolute_difference_as_percent_of_the_mean_size": 11.0, "mean_absolute_difference_in_changes_between_members_as_percent_of_their_mean_size": 380.0}, "RPBE against r²SCAN+rVV10": {"on_each_member's_sign": {"agree": 2, "disagree": 0}, "on_each_pair's_order": {"agree": 0, "disagree": 0, "too_close_to_tell": 1}, "mean_difference": -0.18, "mean_absolute_difference_as_percent_of_the_mean_size": 6.7, "mean_absolute_difference_in_changes_between_members_as_percent_of_their_mean_size": 80.0}}}, {"quantity": "the reaction energy, in eV", "methods_and_checks": ["Plane-wave PAW DFT on slabs in the DFT code, with no zero-point terms. A learned potential proposed the structures, r²SCAN+rVV10 converged them, and any other method is a single point on those. This sort of step missed our check against measurements. Against 6 measured barriers to the desorption of H₂ from Si, Ge and diamond, and of HCl and HBr from Ge, with zero-point terms added and the lowest of our mechanisms for each, r²SCAN+rVV10 was off by 0.33 eV on average (15% of their mean size), and too high in 4. On the same structures the error was 0.34 eV (15%) in HSE06-D3(BJ), 0.43 eV (19%) in rev-vdW-DF2, 0.49 eV (21%) in RPBE. Of 8 differences over 0.3 eV between those cases, r²SCAN+rVV10 had the right sign in 8, and was off by 0.63 eV (39%) on average. Most of the references rest on desorption peaks with an assumed prefactor, and are uncertain by about 15%. The largest misses, on diamond, are each for one mechanism. RPBE has no dispersion term, so can put a state that dispersion binds, as it does a large adsorbed molecule, far too high. The methods' agreement is therefore also counted without it. A value “on a cluster” is a hybrid's on the slab, corrected to the named method on a cluster that is cut from it, and so isn't independent of that hybrid's."], "members": [{"member": "at neighbouring atoms of two dimers in one row (Si–H and Si–H)", "r²SCAN+rVV10": 2.37, "HSE06-D3(BJ)": 2.42, "rev-vdW-DF2": 2.28, "RPBE": 2.12, "ωB97M-V": 2.79}, {"member": "at the two atoms of one dimer (Si–H and Si–H)", "r²SCAN+rVV10": 2.26, "CCSD(T) on a cluster": 2.28, "HSE06-D3(BJ)": 2.28, "rev-vdW-DF2": 2.01, "RPBE": 1.85, "ωB97M-V on a cluster": 2.36}], "agreement": {"margin": 0.03, "all methods but RPBE and CCSD(T) on a cluster and ωB97M-V on a cluster": {"on_each_member's_sign": {"agree": 2, "disagree": 0}, "on_each_pair's_order": {"agree": 1, "disagree": 0}}, "all methods": {"on_each_member's_sign": {"agree": 2, "disagree": 0}, "on_each_pair's_order": {"agree": 1, "disagree": 0}}, "HSE06-D3(BJ) against r²SCAN+rVV10": {"on_each_member's_sign": {"agree": 2, "disagree": 0}, "on_each_pair's_order": {"agree": 1, "disagree": 0}, "mean_difference": 0.035, "mean_absolute_difference_as_percent_of_the_mean_size": 1.5, "mean_absolute_difference_in_changes_between_members_as_percent_of_their_mean_size": 27.3}, "rev-vdW-DF2 against r²SCAN+rVV10": {"on_each_member's_sign": {"agree": 2, "disagree": 0}, "on_each_pair's_order": {"agree": 1, "disagree": 0}, "mean_difference": -0.17, "mean_absolute_difference_as_percent_of_the_mean_size": 7.3, "mean_absolute_difference_in_changes_between_members_as_percent_of_their_mean_size": 145.5}, "RPBE against r²SCAN+rVV10": {"on_each_member's_sign": {"agree": 2, "disagree": 0}, "on_each_pair's_order": {"agree": 1, "disagree": 0}, "mean_difference": -0.33, "mean_absolute_difference_as_percent_of_the_mean_size": 14.3, "mean_absolute_difference_in_changes_between_members_as_percent_of_their_mean_size": 145.5}}}]}